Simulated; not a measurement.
{"formula": "Ca2Cu3AgSb4", "space_group": "P-4m2", "property": "optical response and colour of a metal", "method": {"name": "r²SCAN", "program": "dft", "known_error": "In our tests on 21 metals, its reflectance near 633 nm missed the measured one by 4 percentage points in the median, but by 19 to 28 in copper, TiN and AuAl₂, and in an earlier test by 38 in VN."}, "notes": ["The spectrum is that of independent particles, without local fields or spin–orbit coupling. The free electrons' damping isn't calculated, but taken as 0.1 eV. The transitions between bands are smeared by 0.1 eV, and their lifetimes, which would smooth peaks and dips, are left out.", "A reflectance is a flat surface's at normal incidence, and the colour is that of its mirror reflection in daylight. They and ε are means over polarisations. The film is free-standing and has that mean ε, and the sunlight is AM1.5G. The sphere is far smaller than the wavelength, and a value for a range is a mean over photon energy. The dip is the lowest clear local minimum from 390 to 750 nm, and its place is only rough.", "r²SCAN puts the filled d bands of Cu too high, so any transitions from them begin too low, in a true metal by some tenths of an eV.", "The lowest plasmon is taken as the first energy at which ε₁ rises through zero with an ε₂ under 2, or under 5 if that zero is sharp. The strongest peak of energy loss can lie far higher. Over 8 eV ε₁ often grazes zero, so the plasmon can be many eV wide, and another zero could have counted. Its energy hasn't been tested against measurement."], "values": {"unscreened_plasma_energy_of_free_electrons_eV": 4.5, "least_unscreened_plasma_energy_over_polarisations_eV": 2.02, "polarisation_of_plasmon_and_onset": "across c", "lowest_plasmon_eV": 13.5, "interband_onset_eV": null, "reflectance_percent": {"450 nm": 48, "550 nm": 43, "633 nm": 38, "650 nm": 36}, "permittivity_at_633_nm": {"ε1": 14, "ε2": 11}, "dip_in_reflectance": {"wavelength_nm": 680, "reflectance_percent": 34}, "interband_ε2": {"0.5 eV": 34, "0.75 eV": 17, "1 eV": 11, "1.25 eV": 6.4, "1.5 eV": 4.9, "2 eV": 13, "3 eV": 18, "5 eV": 6.6}, "colour_CIELAB": {"L*": 71, "a*": -1, "b*": -6, "C*": 6}, "sunlight_absorbed_by_an_opaque_piece_percent": 48, "daylight_through_a_10_nm_film_percent": 27, "width_of_hyperbolic_range_eV": 0.66, "absorption_of_a_small_sphere_in_water_um2_per_um3": {"400 to 700 nm": 12, "700 to 1350 nm": 8.9}, "mean_interband_ε2_from_800_to_2500_nm": 13}, "structure": {"cell": {"a": 4.484, "c": 11.134}, "sites": [["Ca", "2g", 0, 0.5, 0.2379], ["Cu", "1a", 0, 0, 0], ["Cu", "2g", 0, 0.5, 0.6318], ["Ag", "1b", 0.5, 0.5, 0], ["Sb", "1c", 0.5, 0.5, 0.5], ["Sb", "1d", 0, 0, 0.5], ["Sb", "2g", 0, 0.5, 0.8569]], "relaxed_in": "r²SCAN", "starting_structure": "a calculated one from the Alexandria database"}, "ground_state": {"method": "r²SCAN", "program": "dft", "energy_above_hull_meV_per_atom": 61, "magnetic_order": "none"}, "notes_on_the_results": {"notes": ["The free electrons' plasma energy is 4.50 eV (5.3 across c and 2.0 along c). The plasmon is given for light polarised across c, where the crystal conducts best. That polarisation's ε₁ first rises through zero at 1.74 eV, but with an ε₂ of 5.5 that is too damped to count as a plasmon. The lowest zero that is sharp, or has little loss, is the plasmon at 13.50 eV.", "Up to 8 eV, the mean ε₂ of the transitions between bands has a local peak of 18 at 2.9 eV. For light polarised across c, the ε₂ of the transitions between bands is already over 1 at 0.3 eV, the lowest energy that is looked at, so no onset is given. A clear window, in which it stays under 1 just above the plasmon, is looked for only where the plasmon lies under 5 eV.", "At 633 nm, by axis, ε is 5.2 + 7.1i across c and 32 + 20i along c. Depending on the polarisation, it reflects 30% across c and 53% along c, a contrast of 23 points.", "Between 0.5 and 5 eV, a small sphere of it in water absorbs with its most prominent peak at 1.65 eV, where its cross-section for each volume is 20 μm² per μm³ and ε is −2.5 + 5.8i for the polarisation that absorbs most. By 5 eV that cross-section has risen further, to 78. The sphere's plasmon needs ε₁ near −3.5 and a small ε₂.", "From 0.82 eV to 1.48 eV the crystal is hyperbolic: ε₁ is negative for one polarisation and positive for another, and in both larger in size than ε₂. The loss matters least at 1.12 eV, where ε is −22 + 13i across c and 12 + 2.4i along c. Its lower end is set by the positive ε₁, and just beyond it ε is 5.3 + 5.4i along c. Its upper end is set by the negative ε₁, and just beyond it ε is −6.9 + 6.9i across c."]}, "run_times": {"this_property": ["r²SCAN single point with independent-particle optics (10 atoms, 256 k-points, 128-point k-mesh for the optics, 154 bands, k·p interpolation between the k-points): 2.4 min on 4 vCPUs (Intel Xeon)."]}}